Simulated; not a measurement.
{"formula": "TlBa2Cu2CmO7", "space_group": "Pmm2", "property": "band gap", "method": {"name": "HSE06, without phonons or spin–orbit coupling", "program": "dft", "known_error": "We have no test on such magnets, and in our tests on four magnetic dioxides of actinides HSE06 missed the measured gap by 0.3 eV on average."}, "notes": ["Whether the gap is direct is judged in the zone of the magnetic cell, which is twice as large as the crystal's primitive cell and folds its bands.", "Spin–orbit coupling, which is left out, may narrow this gap.", "In our tests on 202 insulators with thallium, it took 0.15 eV off the gap in the median, and up to 1.0.", "HSE06 with spin–orbit coupling isn't set up here for magnets.", "The remaining notes are on the crystal's structure and ground state.", "Nearly all the compounds of Cm from which the hull is built are copies of like elements' compounds, so a missing competing phase is likelier than usual.", "r²SCAN can choose the wrong magnetic order, or give one to a crystal that really has none."], "values": {"band_gap_eV": 2.17, "gap_type": "direct", "least_direct_gap_eV": 2.17, "band_gap_with_spin_orbit_eV": null}, "structure": {"cell": {"a": 3.877, "b": 12.63, "c": 3.901}, "sites": [["Tl", "1a", 0, 0, 0], ["Ba", "2h", 0.5, 0.2055, 0.4411], ["Cu", "2g", 0, 0.3675, 0.941], ["Cm", "1d", 0.5, 0.5, 0.4415], ["O", "1c", 0.5, 0, 0.3335], ["O", "2g", 0, 0.1655, 0.9253], ["O", "2g", 0, 0.3805, 0.441], ["O", "2h", 0.5, 0.3811, 0.9423]], "relaxed_in": "r²SCAN", "starting_structure": "a guess, made by putting other elements into another crystal's structure, with its cell estimated from like compounds, by learned potentials and a fit to DFT's volumes"}, "ground_state": {"method": "r²SCAN", "program": "dft", "energy_above_hull_meV_per_atom": 0, "band_gap_eV": 0.19, "band_gap_with_spin_orbit_eV": 0.0, "magnetic_order": "antiferromagnetic"}, "run_times": {"this_property": ["HSE06 single point with band energies (26 atoms, 16 k-points, bands at 4 k-points, spin-polarised): 5.4 min on 16 vCPUs (AMD EPYC)."]}}